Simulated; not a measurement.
{"formula": "K2MgSnO4", "space_group": "I-4", "property": "band gap", "method": {"name": "HSE06, without phonons or spin–orbit coupling, but for the values that name the coupling", "program": "dft", "known_error": "In our tests on crystals other than halides to which it gave 4 to 6 eV, HSE06 missed 14 measured band gaps by 0.4 eV on average, nearly always too narrow, and 28 edges of absorption by as much, either way."}, "notes": ["The change that spin–orbit coupling makes to the gap is from HSE06 made self-consistent with it.", "Coordinates of k are in the reciprocal axes of the conventional cell."], "structure": {"cell": {"a": 5.841, "c": 7.895}, "sites": [["K", "2a", 0, 0, 0], ["K", "2c", 0, 0.5, 0.25], ["Mg", "2b", 0, 0, 0.5], ["Sn", "2d", 0, 0.5, 0.75], ["O", "8g", 0.1465, 0.2542, 0.6204]], "relaxed_in": "r²SCAN", "starting_structure": "a calculated one, made by putting other elements into a structure from the Materials Project or the Crystallography Open Database and relaxing it with the learned potential PET-OMat"}, "values": {"band_gap_eV": 4.42, "gap_type": "direct", "valence_top_at": "Γ", "conduction_bottom_at": "Γ", "least_direct_gap_eV": 4.42, "band_gap_with_spin_orbit_eV": 4.41, "least_direct_gap_with_spin_orbit_eV": 4.41}, "ground_state": {"method": "r²SCAN", "program": "dft", "energy_above_hull_meV_per_atom": 48, "band_gap_eV": 3.4, "band_gap_with_spin_orbit_eV": 3.4, "magnetic_order": "none"}, "notes_on_the_results": {"notes": ["The valence bands are as high at a point near k = (0.18, 0.13, 0), to within 0.01 eV.", "The remaining notes are on the crystal's structure and ground state.", "The crystal's relaxation began in space group C2 with 8 atoms in the primitive cell, and ended within 0.03 Å of the higher symmetry of space group I-4."]}, "run_times": {"this_property": ["HSE06 single point with band energies (8 atoms, 48 k-points, bands at 5 k-points): 14 s on 16 vCPUs (AMD EPYC).", "HSE06 single point with band energies (8 atoms, 3×3×3 k-mesh, bands at 2 k-points): 11 s on 16 vCPUs (AMD EPYC).", "HSE06+SOC single point with band energies (8 atoms, 3×3×3 k-mesh, bands at 2 k-points): 63 s on 16 vCPUs (AMD EPYC).", "Together these used 23 vCPU-minutes."]}}